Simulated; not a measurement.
{"formula": "Na2Cu2Si4O11·2H2O", "space_group": "P-1", "property": "band gap", "method": {"name": "HSE06, without phonons or spin–orbit coupling", "program": "dft", "known_error": "In our tests on nine magnetic oxides of copper, HSE06's gap was always wider than the measured one, by 1.4 eV on average."}, "notes": ["Whether the gap is direct is judged in the zone of the magnetic cell, which is twice as large as the crystal's primitive cell and folds its bands.", "Excitations within a partly filled d shell can absorb light far below this gap.", "The remaining notes are on the crystal's structure and ground state.", "r²SCAN can choose the wrong magnetic order, or give one to a crystal that really has none."], "values": {"band_gap_eV": 4.5, "gap_type": "direct", "least_direct_gap_eV": 4.5, "sizes_of_the_largest_moments_within_atomic_spheres_μB": {"Cu": 0.77}}, "structure": {"cell": {"a": 5.213, "b": 6.387, "c": 8.583, "alpha": 101.34, "beta": 94.08, "gamma": 102.82}, "sites": [["Na", "2i", 0.1418, 0.6375, 0.2992], ["Cu", "2i", 0.2976, 0.1145, 0.5707], ["H", "2i", 0.3422, 0.7511, 0.0031], ["H", "2i", 0.4139, 0.2878, 0.9074], ["Si", "2i", 0.0342, 0.1185, 0.1877], ["Si", "2i", 0.3846, 0.6625, 0.6678], ["O", "1a", 0, 0, 0], ["O", "2i", 0.01, 0.0487, 0.6962], ["O", "2i", 0.1813, 0.7274, 0.8006], ["O", "2i", 0.2643, 0.4103, 0.5864], ["O", "2i", 0.325, 0.2923, 0.2273], ["O", "2i", 0.3918, 0.8285, 0.5456], ["O", "2i", 0.4134, 0.7376, 0.1077]], "relaxed_in": "r²SCAN", "starting_structure": "a measured one from the Crystallography Open Database"}, "ground_state": {"method": "r²SCAN", "program": "dft", "energy_above_hull_meV_per_atom": 18, "band_gap_eV": 2.01, "magnetic_order": "antiferromagnetic"}, "run_times": {"this_property": ["HSE06 single point with band energies (50 atoms, 16 k-points, bands at 4 k-points, spin-polarised): 1.7 min on 32 vCPUs (AMD EPYC)."]}}